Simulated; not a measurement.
{"formula": "BaNd2ZnO5", "space_group": "I4/mcm", "property": "the electronic and static permittivities, Born charges and optical vibrations at Γ", "method": {"name": "the dielectric response, starting from the crystal as relaxed in PBE0", "program": "our DFT code", "run_in": "PBE0", "as_run": ["Our DFT code calculated the response to a field and the vibrations at Γ by perturbation theory in PBE0, for the relaxed crystal. The force constants come from a coarser k-mesh than usual, and are corrected by the change that r²SCAN shows between the two."], "by_quantity": ["birefringence: PBE0, of the electrons alone, at long wavelengths; in size", "refractive index: PBE0, of the electrons alone, at long wavelengths"], "in_general": "Perturbation theory gives the electronic permittivity and, except in most magnets, the Born charges. Where it can't take the ground state's functional, another stands in. Harmonic vibrations give the ions' part. Against measurements, r²SCAN's electronic permittivity was typically 5% off (HSE06's 2%), at worst 31% high or 66% low, and the top frequency 3%. Across 120 crystals, r²SCAN's static permittivity was typically 4% off below 20, and 21% above. Our DFT code gives the electrons' response and force constants. A repeat uses VASP. Our own scripts take slopes where runs give only forces or Berry phases, impose symmetry and sum rules, find the modes, and apply Gonze and Lee's formulas.", "caveats": ["Our PAW files hold the 4f electrons of Nd in the core, as those of a trivalent ion, so its 4f moments and levels are left out unless a method treats that shell by name."]}, "notes": ["Our DFT code calculated the response to a field and the vibrations at Γ by perturbation theory in PBE0, for the relaxed crystal. The force constants come from a coarser k-mesh than usual, and are corrected by the change that r²SCAN shows between the two."], "structure": {"cell": {"a": 6.762, "c": 11.557}, "sites": [["Ba", "4a", 0, 0, 0.25], ["Nd", "8h", 0.1729, 0.6729, 0], ["Zn", "4b", 0, 0.5, 0.25], ["O", "4c", 0, 0, 0], ["O", "16l", 0.1442, 0.6442, 0.3691]], "relaxed_in": "PBE0", "starting_structure": "a measured one from the Crystallography Open Database"}, "values": {"electronic_permittivity": 4.14, "static_permittivity": 25.8, "refractive_index": 2.035, "birefringence": 0.016, "lowest_optical_vibration_at_Γ_in_cm⁻¹": 73, "highest_vibration_at_Γ_without_the_longitudinal_shift_in_cm⁻¹": 657, "highest_vibration_at_Γ_with_the_longitudinal_shift_in_cm⁻¹": 667}, "notes_on_the_results": {"notes": ["Electronic permittivity ε∞, with the ions held: 4.16 in the plane of a and b and 4.10 along c, with a mean of 4.14. Well below the gap and above the vibrations, the mean gives a refractive index of 2.035, and the birefringence is 0.016, with the lower index for a field along c.", "Born charges in e, as means over directions: Ba +2.70 (principal values +2.52, +2.52 and +3.06), Nd +3.94 (principal values +3.48, +3.96 and +4.38), Zn +2.02 (principal values +1.72, +1.72 and +2.62), O1 −2.62 (principal values −2.91, −2.91 and −2.02), O2 −2.50 (principal values −3.01, −2.27 and −2.21).", "Static permittivity, with the ions free and the cell held: 26.4 in the plane of a and b and 24.5 along c, with a mean of 25.8. Of the 21.6 that the ions add to the mean, 6.62 comes from the vibration at 177 cm⁻¹ (kinetic energy 48% Nd and 47% O), 3.40 from that at 101 cm⁻¹ (71% Ba and 14% O) and 2.80 from that at 146 cm⁻¹ (55% Nd, 33% Zn and 10% O). The lowest vibration that adds 0.1 or more is at 97 cm⁻¹ (69% Ba and 27% Nd), and adds 0.81. The polar vibrations' mean frequency, weighted by what each adds and taken over inverse squares, is 154 cm⁻¹.", "Optical vibrations at Γ, without the longitudinal shift, run from 73 to 657 cm⁻¹, and number 51. The lowest one's kinetic energy is 80% Ba and 17% Nd, and the highest one's 100% O. With the field that a long polar wave brings, the highest frequency in any direction is 667 cm⁻¹, and that vibration's kinetic energy is 88% O."]}, "run_times": {"this_calculation": ["Our DFT code, PBE0 DFPT Γ-point phonons with their ground state (18 atoms, 16 k-points): 21 min on 16 vCPUs (Intel Xeon).", "Our DFT code, r²SCAN DFPT Γ-point phonons with their ground state, 2 runs (18 atoms): 50 s (16 k-points) and 87 s (32 k-points) on 16 vCPUs (AMD EPYC).", "Our DFT code, PBE0 single point (18 atoms, 16 k-points): 23 s on 16 vCPUs (AMD EPYC).", "Our DFT code, PBE0 DFPT permittivity and Born charges with their ground state (18 atoms, 16 k-points): 2.7 min on 16 vCPUs (AMD EPYC).", "Together these used 7.0 vCPU-hours."]}}